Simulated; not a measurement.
{"material": "amorphous La₂O₃", "defect": "interstitial C", "method": "These results are calculated by density functional theory, in the hybrid HSE06 unless a key names another functional. The film is modelled by 6 periodic cells, with no surface, which were chosen from 9 for a low energy and a wide gap. First the learned potential PET-MAD-S 1.6 quenched them from the melt at about 400 K/ps, with springs to keep hot anions from pairing. r²SCAN then aged each by keeping whichever of over 100 local disturbances lowered it, and r²SCAN+rVV10 relaxed it to zero stress. Plain r²SCAN then relaxed its atoms once more. Each site is a random hollow of a cell. The film only relaxes about the defect, and isn't melted or annealed with it, so an impurity that was there during growth may be bonded otherwise. The search can move the defect by a bond or more, and to another place at each charge. Our plane-wave PAW DFT code relaxed each charge at fixed volume and spin, first in r²SCAN (500 eV) from distorted starts and from the neighbouring charges' structures, and then in HSE06 (450 eV) from the best of those, at Γ. Spin–orbit coupling and zero-point motion are left out. Charged cells have Kumagai and Oba's correction, and vertical levels that of Gake et al., both in our own code, with the film's dielectric constants from perturbation theory in r²SCAN, at Γ in one to three of its cells.", "known_error": "In our tests, mostly on vacancies, H and main-group guests in oxides and nitrides, a site's thermodynamic level in HSE06 moved by 0.05 eV in VASP at the same structures (root mean square), by 0.2 in a cell four times as large, and by 0.2 with 60% more starts, which moved a mean of six sites by 0.1. Most hardly moved, and a few by 1 eV or more. Those starts moved HSE06's vertical levels by 0.4 eV, and formation energies in both HSE06 and r²SCAN by 0.2, apart from two sites in Si₃N₄. Where we compared them, HSE06's gaps of such cells lay from about 1.5 eV under measured ones (SiO₂ and AlN) to about 1 over (Nb₂O₅), so whether a level near an edge is in a real film's gap isn't settled.", "check_against_measurements": "In HSE06, eleven vertical levels in amorphous oxides were 0.9 eV from measured absorption, photoemission and detrapping energies (root mean square), which misses our bar of 0.6, though an absorption also has the attraction that these leave out. The error in a change was 1.2 eV, against 2.1 for predicting none. HSE06's thermodynamic levels in two silicate glasses failed against redox potentials in melts: under 80% of pairs were in order, and changes were worse than predicting none. A melt compensates each charge and these cells don't, and the errors follow the defect's charge, by about 1 eV for each unit.", "warnings": [], "definitions": "A level is the Fermi level at which two relaxed charges are equal in energy, whatever barrier lies between them. A vertical level keeps the atoms of its first charge, and has no attraction between electron and hole. Each method's edges are its own highest filled and lowest empty levels of the same cell with nothing added. They can be tail states, and they and the film's own traps can lie on the miscoordinated atoms that a fast quench leaves. U is the level at which a charge gains an electron less that at which it loses one. It is given only at sites where every carrier is on or beside the defect, and the spin on the C changes in both steps with no bond between anions made or broken, so its mean needn't be the difference of the mean levels. A carrier counts as spread if under about half of it lies in a sphere of 15 atoms' volume. So small a cell can't hold a shallow, hydrogen-like state. A state with no unpaired electron is spin-restricted. Each method has its own state of each charge, which is the lowest that it found, except that one with a spread carrier has to be 0.7 eV lower to count, and one with a carrier trapped elsewhere 0.5 eV. Charges that weren't tried can be lower, as the film itself can trap further carriers. A bond is any contact within 0.45 Å of the covalent radii's sum that no third atom bridges at over 80°. Formation energies have the Fermi level at the method's own valence edge, and exchange atoms with graphite. They leave out what the glass itself gained, where undoing the defect shows a gain. If the C held all the change, its formal valence would be the charge. An atom's spin or share is that in its Voronoi cell.", "charges_tried": ["+4", "+3", "+2", "+1", "0", "−1", "−2", "−3", "−4"], "site": "2 of 6", "place_angstrom": [12.22, 2.41, 7.98], "the_host_cells_atoms_by_number_of_bonds_in_r2scan": {"La": {"5": 3, "6": 22, "7": 17}, "O": {"3": 2, "4": 45, "5": 16}}, "structure_before_relaxing_made_from_the_r2scan_host": {"lattice_angstrom": [[12.335, 0.01, 0.877], [-0.002, 11.913, -0.196], [0.878, -0.191, 12.396]], "positions_angstrom": {"La1": [11.72, 5.11, 2.46], "La2": [-0.55, 11.29, 6.89], "La3": [0.9, 1.71, 1.1], "La4": [11.91, 8.24, 10.0], "La5": [2.47, 1.95, 6.88], "La6": [9.35, 4.81, 5.57], "La7": [5.28, 7.83, 4.28], "La8": [2.35, 6.82, 10.93], "La9": [1.89, 8.21, 2.51], "La10": [5.73, 7.85, 12.79], "La11": [8.53, 6.84, 8.87], "La12": [2.26, 8.27, 6.53], "La13": [7.99, 1.18, 5.45], "La14": [11.58, 1.24, 11.37], "La15": [8.39, 9.95, 6.96], "La16": [6.01, 4.24, 5.28], "La17": [12.45, 4.73, 8.74], "La18": [10.78, 10.87, 4.15], "La19": [6.68, 4.96, 1.93], "La20": [8.9, 7.6, 3.57], "La21": [12.09, 2.6, 5.4], "La22": [7.6, 1.67, 12.26], "La23": [9.28, 2.29, 2.24], "La24": [8.81, 10.61, 10.52], "La25": [4.78, 1.64, 3.23], "La26": [5.71, 0.94, 9.25], "La27": [4.99, 11.0, 5.89], "La28": [4.18, 5.23, 8.03], "La29": [11.47, 10.15, 0.89], "La30": [1.86, 11.37, 3.78], "La31": [7.36, 10.86, 2.18], "La32": [6.46, 4.61, 10.71], "La33": [4.02, 11.33, 0.02], "La34": [5.31, 8.68, 8.92], "La35": [8.42, 8.11, 0.33], "La36": [2.36, 10.85, 9.66], "La37": [3.16, 4.82, 1.18], "La38": [2.68, 2.66, 10.33], "La39": [10.42, 4.86, 11.69], "La40": [9.26, 2.66, 8.71], "La41": [11.43, 7.8, 6.16], "La42": [2.6, 4.99, 4.57], "O43": [13.7, 0.99, 9.83], "O44": [10.68, 9.62, 11.58], "O45": [9.04, 0.3, 3.48], "O46": [5.75, 0.48, 1.49], "O47": [4.12, 3.51, 6.28], "O48": [9.9, 0.02, 6.37], "O49": [3.83, 12.54, 10.68], "O50": [4.22, 10.81, 8.15], "O51": [10.41, 9.34, 8.23], "O52": [6.82, 8.51, 2.63], "O53": [7.16, 2.91, 3.63], "O54": [9.44, 6.22, 1.58], "O55": [1.07, 9.84, 7.94], "O56": [4.53, 5.93, 11.65], "O57": [6.68, -0.18, 10.95], "O58": [13.6, 3.72, 6.82], "O59": [6.92, 11.98, 7.09], "O60": [12.28, 0.83, 3.84], "O61": [8.77, 4.7, 9.81], "O62": [4.46, 9.42, 14.0], "O63": [2.85, 0.79, 2.04], "O64": [1.49, 7.08, 4.57], "O65": [8.97, 3.46, 13.06], "O66": [13.6, 8.9, 11.7], "O67": [9.36, 6.72, 6.78], "O68": [0.82, 0.82, 5.74], "O69": [2.44, 3.52, 12.39], "O70": [7.61, 9.08, 9.07], "O71": [3.99, 6.8, 2.36], "O72": [4.2, 6.32, 5.82], "O73": [7.81, 3.28, 6.62], "O74": [9.55, 9.46, 2.18], "O75": [2.21, 4.11, 8.59], "O76": [9.97, 7.04, 10.69], "O77": [10.15, 0.45, 9.63], "O78": [0.04, 12.14, -0.8], "O79": [4.74, 3.26, 9.47], "O80": [6.17, 6.3, 8.95], "O81": [8.75, 0.69, 0.34], "O82": [6.63, 6.41, 0.06], "O83": [4.5, 4.07, 3.35], "O84": [7.11, 6.02, 4.21], "O85": [11.06, 3.02, 0.91], "O86": [7.36, 2.37, 10.06], "O87": [0.24, 6.95, 7.19], "O88": [5.2, 3.7, 0.49], "O89": [6.73, 9.67, 0.01], "O90": [1.15, 6.62, 0.94], "O91": [3.41, 9.48, 4.81], "O92": [10.41, 3.51, 3.92], "O93": [3.61, 9.33, -1.38], "O94": [6.29, -0.03, 4.3], "O95": [11.18, 3.22, 10.17], "O96": [3.25, 7.37, 8.6], "O97": [12.62, 5.98, 11.01], "O98": [12.51, -1.95, 6.03], "O99": [9.59, 9.13, 5.15], "O100": [1.11, 3.88, 2.87], "O101": [6.24, 9.04, 6.2], "O102": [10.73, 3.74, 7.1], "O103": [12.7, 9.93, 2.89], "O104": [10.87, 6.38, 4.28], "O105": [3.54, 0.73, 5.07], "C106": [12.22, 2.41, 7.98]}}, "gap_in_hse06_ev": 4.82, "gap_in_r2scan_ev": 3.8, "levels": [{"charges": "+4/+3", "above_valence_edge_in_hse06_ev": 3.67, "below_conduction_edge_in_hse06_ev": 1.15, "above_valence_edge_in_r2scan_ev": 3.1, "notes_on_hse06": ["Here a carrier lies mainly on the film's atoms beyond the defect's first neighbours at charge +3, in a trap that the film has anyway or that the defect made."]}, {"charges": "+3/+2", "above_valence_edge_in_hse06_ev": 2.99, "below_conduction_edge_in_hse06_ev": 1.84, "above_valence_edge_in_r2scan_ev": 1.88, "notes_on_hse06": ["Here a carrier lies mainly on the film's atoms beyond the defect's first neighbours at charge +3, in a trap that the film has anyway or that the defect made."]}, {"charges": "+2/+1", "above_valence_edge_in_hse06_ev": 3.77, "below_conduction_edge_in_hse06_ev": 1.06, "above_valence_edge_in_r2scan_ev": 2.93}, {"charges": "+1/0", "above_valence_edge_in_hse06_ev": 3.48, "below_conduction_edge_in_hse06_ev": 1.35, "above_valence_edge_in_r2scan_ev": 2.74, "notes_on_hse06": ["Here neither charge is the lowest anywhere in the gap."]}, {"charges": "0/−1", "above_valence_edge_in_hse06_ev": 2.96, "below_conduction_edge_in_hse06_ev": 1.87, "above_valence_edge_in_r2scan_ev": 2.32, "notes_on_hse06": ["Here neither charge is the lowest anywhere in the gap."]}, {"charges": "−1/−2", "above_valence_edge_in_hse06_ev": 3.38, "below_conduction_edge_in_hse06_ev": 1.44, "above_valence_edge_in_r2scan_ev": 2.63, "notes_on_hse06": ["Here neither charge is the lowest anywhere in the gap."]}, {"charges": "−2/−3", "above_valence_edge_in_hse06_ev": 3.25, "below_conduction_edge_in_hse06_ev": 1.57, "above_valence_edge_in_r2scan_ev": 2.44}, {"charges": "−3/−4", "above_valence_edge_in_hse06_ev": 3.51, "below_conduction_edge_in_hse06_ev": 1.32, "above_valence_edge_in_r2scan_ev": 2.81}, {"charges": "+4/+2", "above_valence_edge_in_hse06_ev": 3.33, "below_conduction_edge_in_hse06_ev": 1.49, "above_valence_edge_in_r2scan_ev": 2.49}, {"charges": "+2/0", "above_valence_edge_in_hse06_ev": 3.62, "below_conduction_edge_in_hse06_ev": 1.2, "above_valence_edge_in_r2scan_ev": 2.83}, {"charges": "+1/−1", "above_valence_edge_in_hse06_ev": 3.22, "below_conduction_edge_in_hse06_ev": 1.61, "above_valence_edge_in_r2scan_ev": 2.53, "notes_on_hse06": ["Here neither charge is the lowest anywhere in the gap."]}, {"charges": "−1/−3", "above_valence_edge_in_hse06_ev": 3.32, "below_conduction_edge_in_hse06_ev": 1.51, "above_valence_edge_in_r2scan_ev": 2.53}, {"charges": "+2/−3", "above_valence_edge_in_hse06_ev": 3.37, "below_conduction_edge_in_hse06_ev": 1.46, "above_valence_edge_in_r2scan_ev": 2.61}], "vertical_levels": [{"from_charge": "+2", "to_charge": "+3", "above_valence_edge_in_hse06_ev": 0.19, "below_conduction_edge_in_hse06_ev": 4.64}, {"from_charge": "+1", "to_charge": "+2", "above_valence_edge_in_hse06_ev": 2.47, "below_conduction_edge_in_hse06_ev": 2.35}, {"from_charge": "0", "to_charge": "+1", "above_valence_edge_in_hse06_ev": 1.32, "below_conduction_edge_in_hse06_ev": 3.51}, {"from_charge": "0", "to_charge": "−1", "above_valence_edge_in_hse06_ev": 3.98, "below_conduction_edge_in_hse06_ev": 0.84}, {"from_charge": "−1", "to_charge": "0", "above_valence_edge_in_hse06_ev": 1.98, "below_conduction_edge_in_hse06_ev": 2.84}, {"from_charge": "−1", "to_charge": "−2", "above_valence_edge_in_hse06_ev": 4.43, "below_conduction_edge_in_hse06_ev": 0.4}, {"from_charge": "−2", "to_charge": "−1", "above_valence_edge_in_hse06_ev": 2.25, "below_conduction_edge_in_hse06_ev": 2.57}, {"from_charge": "−3", "to_charge": "−2", "above_valence_edge_in_hse06_ev": 2.09, "below_conduction_edge_in_hse06_ev": 2.73}, {"from_charge": "−3", "to_charge": "−4", "above_valence_edge_in_hse06_ev": 4.31, "below_conduction_edge_in_hse06_ev": 0.51}, {"from_charge": "−4", "to_charge": "−3", "above_valence_edge_in_hse06_ev": 2.72, "below_conduction_edge_in_hse06_ev": 2.1}], "u_by_charge_in_hse06_ev": {"+1": -0.29, "0": -0.52, "−1": 0.42, "−2": -0.13, "−3": 0.26}, "gained_by_the_glass_itself_in_hse06_ev": 0.07, "gained_by_the_glass_itself_in_r2scan_ev": 0.17, "states_in_hse06": [{"charge": "+4", "unpaired_electrons": 0, "lowest_of_the_charges_tried_at_fermi_levels": "below 3.33 eV", "formation_energy_in_r2scan_ev": -6.84, "correction_included_in_hse06_ev": 1.03, "bonds_of_the_added_C": "O at 1.27, O at 1.28, O at 1.29 Å", "unpaired_electrons_tried_in_either_method": [0], "starts": {"HSE06": 2, "r²SCAN": 16}, "largest_force_ev_per_angstrom": 0.014, "relaxed_positions_of_atoms_that_moved_over_0.15_angstrom": {"La1": [11.39, 5.75, 1.99], "La2": [-0.36, 11.2, 6.74], "La3": [1.22, 0.81, 0.66], "La4": [11.88, 8.22, 9.81], "La5": [2.34, 2.18, 6.69], "La6": [9.55, 4.89, 5.21], "La7": [5.51, 7.85, 4.67], "La8": [2.64, 7.19, 11.08], "La9": [1.49, 8.01, 2.21], "La10": [5.79, 7.76, 13.45], "La11": [8.64, 6.61, 8.74], "La12": [2.48, 8.21, 6.7], "La13": [7.79, 1.43, 5.22], "La14": [11.48, 1.07, 10.81], "La15": [8.48, 10.17, 7.17], "La16": [6.04, 4.42, 5.82], "La17": [12.21, 4.67, 8.1], "La18": [10.96, 11.15, 3.94], "La19": [6.84, 5.01, 2.15], "La20": [8.89, 8.01, 3.64], "La21": [12.86, 3.16, 4.07], "La22": [7.57, 1.79, 12.35], "La23": [9.89, 2.13, 1.88], "La24": [8.75, 10.64, 10.68], "La25": [4.59, 1.66, 3.22], "La26": [5.41, 0.83, 9.45], "La27": [5.1, 11.15, 6.06], "La28": [3.9, 5.19, 8.33], "La29": [11.43, 9.87, 0.7], "La30": [2.36, 10.8, 3.63], "La32": [6.42, 4.76, 10.85], "La33": [4.28, 11.05, 0.04], "La34": [5.51, 8.61, 9.1], "La35": [8.3, 7.97, 0.12], "La36": [2.25, 10.9, 9.45], "La37": [3.07, 4.57, 1.08], "La38": [1.64, 3.54, 10.71], "La39": [10.36, 4.54, 11.48], "La40": [8.78, 2.52, 8.63], "La41": [11.58, 7.93, 6.15], "La42": [2.72, 5.46, 4.37], "O43": [13.44, 0.72, 9.2], "O44": [10.58, 9.39, 11.46], "O45": [8.97, 0.56, 3.44], "O47": [4.44, 3.18, 7.05], "O48": [10.21, 0.87, 6.26], "O49": [3.77, 12.19, 10.96], "O50": [4.41, 10.75, 8.32], "O51": [10.65, 9.19, 8.01], "O52": [6.72, 8.62, 2.82], "O53": [6.48, 3.14, 4.0], "O54": [9.1, 6.46, 1.67], "O55": [1.09, 9.75, 7.7], "O56": [3.74, 6.68, 13.06], "O58": [13.62, 3.97, 6.38], "O59": [7.12, 12.28, 7.11], "O60": [11.84, 1.28, 3.1], "O61": [8.55, 4.57, 9.87], "O62": [4.32, 9.22, 14.44], "O63": [3.0, 0.35, 2.05], "O64": [1.56, 7.52, 4.55], "O65": [9.1, 3.41, 13.24], "O66": [13.62, 8.97, 11.29], "O67": [10.27, 5.96, 7.12], "O68": [0.03, 1.35, 5.32], "O69": [2.16, 2.97, 13.01], "O70": [7.88, 8.91, 9.13], "O71": [4.71, 6.19, 2.92], "O72": [4.24, 6.23, 6.05], "O73": [8.0, 3.51, 6.62], "O74": [9.55, 9.73, 2.21], "O75": [1.88, 3.92, 8.37], "O76": [10.12, 6.73, 10.53], "O77": [9.88, 0.19, 9.24], "O78": [-0.18, 11.93, -1.26], "O79": [3.8, 4.76, 10.71], "O81": [8.74, 0.73, -0.04], "O82": [6.49, 6.38, 0.09], "O83": [2.98, 3.4, 3.18], "O84": [7.49, 6.05, 4.64], "O85": [10.95, 2.97, -0.04], "O86": [6.86, 2.5, 10.11], "O87": [0.54, 6.86, 7.22], "O88": [5.28, 3.74, 0.76], "O89": [6.65, 9.71, 0.17], "O90": [0.02, 7.78, 0.51], "O91": [3.8, 9.46, 5.15], "O92": [10.63, 3.89, 3.37], "O93": [3.8, 8.96, -1.16], "O95": [10.92, 3.15, 9.61], "O96": [3.43, 7.44, 8.75], "O97": [12.87, 5.43, 11.9], "O98": [12.55, -1.65, 5.79], "O99": [9.67, 9.51, 5.27], "O100": [1.1, 5.45, 2.46], "O101": [6.51, 9.2, 6.4], "O102": [10.87, 3.0, 6.38], "O103": [12.81, 10.46, 2.63], "O104": [10.74, 6.75, 4.26], "O105": [3.34, 0.62, 5.14], "C106": [11.15, 1.76, 6.28]}}, {"charge": "+3", "unpaired_electrons": 1, "carriers": "some trapped elsewhere in the film", "formation_energy_in_r2scan_ev": -3.73, "correction_included_in_hse06_ev": 0.82, "bonds_of_the_added_C": "O at 1.27, O at 1.28, O at 1.29 Å", "atoms_with_most_spin": [{"atom": "La26", "spin": 0.26, "from_the_added_atom_angstrom": 6.5, "bonds": "O at 2.23, O at 2.32, O at 2.46, O at 2.46, O at 2.68, La at 4.50 Å"}, {"atom": "La5", "spin": 0.2, "from_the_added_atom_angstrom": 3.8, "bonds": "O at 2.34, O at 2.38, O at 2.46, O at 2.47, O at 2.65, O at 2.84, La at 4.50 Å"}], "other_minima": [{"uncorrected_energy_over_this_in_hse06_ev": 0.54, "unpaired_electrons": 1, "carriers": "on or beside the defect"}], "unpaired_electrons_tried_in_either_method": [1], "starts": {"HSE06": 2, "r²SCAN": 30}, "largest_force_ev_per_angstrom": 0.031, "relaxed_positions_of_atoms_that_moved_over_0.15_angstrom": {"La1": [11.37, 5.73, 1.99], "La2": [-0.43, 11.15, 6.77], "La3": [1.28, 0.77, 0.68], "La5": [2.28, 2.18, 6.63], "La6": [9.58, 4.85, 5.22], "La7": [5.21, 8.06, 4.39], "La8": [2.55, 7.1, 11.11], "La9": [1.52, 7.85, 2.32], "La10": [5.78, 7.72, 13.32], "La11": [8.63, 6.62, 8.77], "La12": [2.45, 8.19, 6.73], "La13": [7.75, 1.48, 5.22], "La14": [11.47, 1.09, 10.83], "La15": [8.41, 10.16, 7.1], "La16": [6.08, 4.65, 5.69], "La17": [12.15, 4.66, 8.13], "La18": [10.97, 11.11, 3.96], "La19": [6.85, 5.02, 2.14], "La20": [8.82, 7.99, 3.72], "La21": [12.83, 3.14, 4.07], "La23": [9.91, 2.09, 1.88], "La25": [4.59, 1.66, 3.27], "La26": [5.46, 0.73, 9.47], "La27": [5.05, 11.2, 6.1], "La28": [3.88, 5.19, 8.25], "La29": [11.48, 9.86, 0.76], "La30": [2.32, 10.76, 3.66], "La32": [6.36, 4.7, 10.82], "La33": [4.38, 11.05, 0.05], "La34": [5.44, 8.52, 9.15], "La35": [8.31, 7.99, 0.21], "La36": [2.23, 10.95, 9.44], "La37": [3.07, 4.54, 1.13], "La38": [1.69, 3.51, 10.67], "La39": [10.34, 4.54, 11.5], "La40": [8.74, 2.54, 8.62], "La41": [11.56, 7.89, 6.19], "La42": [2.79, 5.28, 4.54], "O43": [13.27, 0.68, 9.22], "O44": [10.6, 9.38, 11.52], "O45": [8.96, 0.56, 3.47], "O47": [3.97, 3.75, 6.2], "O48": [10.13, 0.74, 6.26], "O49": [3.83, 12.06, 11.01], "O50": [4.45, 10.58, 8.37], "O51": [10.59, 9.15, 8.07], "O53": [6.5, 3.16, 3.98], "O54": [9.11, 6.43, 1.67], "O55": [1.04, 9.74, 7.76], "O56": [3.73, 6.64, 13.07], "O58": [13.38, 3.95, 6.32], "O59": [7.07, 12.3, 7.16], "O60": [11.85, 1.23, 3.08], "O61": [8.52, 4.57, 9.88], "O62": [4.49, 8.92, 14.84], "O63": [3.09, 0.22, 2.04], "O64": [1.58, 7.4, 4.64], "O65": [9.12, 3.4, 13.24], "O66": [13.65, 8.99, 11.33], "O67": [10.21, 5.95, 7.15], "O68": [-0.07, 1.3, 5.31], "O69": [2.21, 2.91, 12.94], "O70": [7.78, 8.92, 9.05], "O71": [4.7, 6.02, 2.98], "O72": [4.27, 6.53, 6.05], "O73": [7.9, 3.55, 6.62], "O74": [9.57, 9.72, 2.26], "O75": [1.86, 3.94, 8.32], "O76": [10.1, 6.74, 10.57], "O77": [9.87, 0.2, 9.27], "O78": [-0.16, 11.95, -1.23], "O79": [3.78, 4.77, 10.67], "O80": [6.18, 6.13, 8.9], "O81": [8.75, 0.7, 0.01], "O82": [6.49, 6.37, 0.05], "O83": [2.89, 3.3, 3.15], "O84": [7.6, 5.98, 4.51], "O85": [10.95, 3.01, -0.03], "O86": [6.84, 2.47, 10.1], "O87": [0.48, 6.84, 7.27], "O88": [5.28, 3.73, 0.72], "O89": [6.67, 9.74, 0.15], "O90": [0.03, 7.75, 0.57], "O91": [3.66, 9.58, 5.27], "O92": [10.62, 3.85, 3.37], "O93": [3.88, 8.9, -1.08], "O95": [10.88, 3.16, 9.64], "O96": [3.36, 7.34, 8.81], "O97": [12.94, 5.45, 11.91], "O98": [12.54, -1.72, 5.82], "O99": [9.71, 9.48, 5.31], "O100": [1.1, 5.4, 2.46], "O101": [6.57, 9.3, 6.02], "O102": [10.7, 2.87, 6.49], "O103": [12.87, 10.43, 2.68], "O104": [10.72, 6.72, 4.29], "O105": [3.3, 0.63, 5.13], "C106": [11.04, 1.66, 6.31]}}, {"charge": "+2", "unpaired_electrons": 0, "carriers": "on or beside the defect", "lowest_of_the_charges_tried_at_fermi_levels": "above 3.33 eV and below 3.37 eV", "formation_energy_in_r2scan_ev": -1.85, "correction_included_in_hse06_ev": 0.34, "bonds_of_the_added_C": "O at 1.29, O at 1.30, La at 3.11 Å", "other_minima": [{"uncorrected_energy_over_this_in_hse06_ev": 0.36, "unpaired_electrons": 0}, {"uncorrected_energy_over_this_in_hse06_ev": 0.8, "unpaired_electrons": 0, "carriers": "some trapped elsewhere in the film"}], "unpaired_electrons_tried_in_either_method": [0, 2], "starts": {"HSE06": 3, "r²SCAN": 53}, "largest_force_ev_per_angstrom": 0.022, "relaxed_positions_of_atoms_that_moved_over_0.15_angstrom": {"La1": [11.5, 5.64, 2.0], "La2": [-0.51, 11.4, 6.7], "La3": [1.23, 0.81, 0.71], "La4": [11.87, 8.35, 9.8], "La5": [2.4, 2.17, 6.77], "La6": [9.64, 4.83, 5.27], "La7": [5.53, 7.79, 4.7], "La8": [2.61, 7.16, 11.07], "La9": [1.51, 7.99, 2.22], "La10": [5.78, 7.73, 13.44], "La11": [8.68, 6.62, 8.79], "La12": [2.43, 8.28, 6.74], "La14": [11.53, 1.1, 10.91], "La15": [8.52, 10.11, 7.06], "La16": [6.12, 4.29, 5.84], "La17": [12.28, 4.74, 8.19], "La18": [10.85, 11.12, 4.06], "La19": [6.81, 4.96, 2.18], "La20": [8.93, 7.83, 3.55], "La21": [12.84, 3.08, 4.19], "La23": [9.89, 2.1, 1.94], "La25": [4.62, 1.6, 3.29], "La26": [5.52, 0.84, 9.38], "La27": [5.07, 11.09, 6.08], "La28": [3.99, 5.19, 8.34], "La29": [11.45, 9.85, 0.78], "La30": [2.31, 10.78, 3.65], "La32": [6.47, 4.71, 10.87], "La33": [4.27, 11.04, 0.04], "La34": [5.54, 8.61, 9.11], "La35": [8.32, 8.0, 0.13], "La36": [2.25, 10.94, 9.48], "La37": [3.08, 4.54, 1.11], "La38": [1.71, 3.48, 10.69], "La39": [10.38, 4.59, 11.59], "La40": [9.02, 2.52, 8.67], "La41": [11.56, 7.95, 6.14], "La42": [2.73, 5.45, 4.39], "O43": [13.51, 0.84, 9.35], "O44": [10.58, 9.44, 11.48], "O45": [8.94, 0.51, 3.4], "O47": [4.53, 3.08, 7.18], "O48": [9.73, -0.03, 6.22], "O49": [3.76, 12.18, 11.0], "O50": [4.37, 10.72, 8.34], "O51": [10.6, 9.28, 8.01], "O52": [6.72, 8.52, 2.83], "O53": [6.43, 3.13, 3.97], "O54": [9.22, 6.37, 1.55], "O55": [1.06, 9.85, 7.7], "O56": [3.73, 6.65, 13.04], "O58": [13.72, 4.0, 6.48], "O59": [6.95, 12.19, 7.25], "O60": [11.85, 1.22, 3.15], "O61": [8.62, 4.58, 9.91], "O62": [4.33, 9.18, 14.46], "O63": [3.0, 0.32, 2.1], "O64": [1.56, 7.51, 4.59], "O65": [9.09, 3.38, 13.28], "O66": [13.62, 8.98, 11.31], "O67": [10.29, 5.99, 7.16], "O68": [0.14, 1.42, 5.34], "O69": [2.18, 2.95, 13.01], "O70": [7.89, 8.88, 9.21], "O71": [4.69, 6.14, 2.88], "O72": [4.35, 6.1, 6.04], "O73": [8.12, 3.39, 6.61], "O74": [9.48, 9.62, 2.15], "O75": [1.95, 3.98, 8.4], "O76": [10.19, 6.77, 10.57], "O77": [9.88, 0.3, 9.41], "O78": [-0.19, 11.92, -1.18], "O79": [3.87, 4.69, 10.71], "O80": [6.25, 6.16, 8.98], "O81": [8.77, 0.73, 0.04], "O83": [2.99, 3.35, 3.23], "O84": [7.52, 5.94, 4.61], "O85": [10.98, 3.02, 0.06], "O86": [6.98, 2.47, 10.13], "O87": [0.54, 6.93, 7.28], "O88": [5.29, 3.72, 0.75], "O89": [6.65, 9.7, 0.2], "O90": [0.03, 7.74, 0.53], "O91": [3.78, 9.4, 5.14], "O92": [10.67, 3.84, 3.4], "O93": [3.83, 8.95, -1.14], "O95": [11.03, 3.25, 9.75], "O96": [3.46, 7.43, 8.73], "O97": [13.04, 5.41, 11.93], "O98": [12.5, -1.61, 5.82], "O100": [1.15, 5.41, 2.5], "O101": [6.45, 9.1, 6.44], "O102": [11.08, 3.12, 6.37], "O103": [12.84, 10.38, 2.68], "O104": [10.82, 6.65, 4.25], "O105": [3.35, 0.59, 5.18], "C106": [11.5, 2.0, 6.87]}}, {"charge": "+1", "unpaired_electrons": 1, "carriers": "on or beside the defect", "formation_energy_in_r2scan_ev": 1.07, "correction_included_in_hse06_ev": 0.09, "bonds_of_the_added_C": "O at 1.37, O at 1.38 Å", "atoms_with_most_spin": [{"atom": "C106", "spin": 0.53}], "other_minima": [{"uncorrected_energy_over_this_in_hse06_ev": 0.34, "unpaired_electrons": 1}, {"uncorrected_energy_over_this_in_hse06_ev": 0.97, "unpaired_electrons": 1}], "unpaired_electrons_tried_in_either_method": [1], "starts": {"HSE06": 3, "r²SCAN": 49}, "largest_force_ev_per_angstrom": 0.036, "relaxed_positions_of_atoms_that_moved_over_0.15_angstrom": {"La1": [11.52, 5.62, 2.01], "La2": [-0.49, 11.47, 6.67], "La3": [1.23, 0.81, 0.72], "La4": [11.86, 8.35, 9.77], "La5": [2.28, 2.17, 6.76], "La6": [9.67, 4.79, 5.3], "La7": [5.55, 7.81, 4.72], "La8": [2.59, 7.15, 11.07], "La9": [1.51, 8.01, 2.21], "La10": [5.79, 7.73, 13.45], "La11": [8.67, 6.64, 8.8], "La12": [2.42, 8.29, 6.74], "La14": [11.53, 1.11, 10.91], "La15": [8.54, 10.12, 7.06], "La16": [6.12, 4.31, 5.85], "La17": [12.23, 4.65, 8.14], "La18": [10.89, 11.16, 4.08], "La19": [6.81, 4.97, 2.19], "La20": [8.94, 7.82, 3.56], "La21": [12.82, 3.06, 4.27], "La22": [7.59, 1.75, 12.39], "La23": [9.89, 2.1, 1.94], "La24": [8.75, 10.66, 10.66], "La25": [4.62, 1.62, 3.32], "La26": [5.5, 0.85, 9.41], "La27": [5.08, 11.11, 6.1], "La28": [3.94, 5.18, 8.31], "La29": [11.44, 9.85, 0.78], "La30": [2.32, 10.79, 3.68], "La32": [6.44, 4.73, 10.86], "La33": [4.28, 11.04, 0.06], "La34": [5.53, 8.62, 9.11], "La35": [8.34, 8.01, 0.15], "La36": [2.25, 10.94, 9.5], "La37": [3.06, 4.53, 1.11], "La38": [1.71, 3.48, 10.67], "La39": [10.36, 4.6, 11.6], "La40": [8.97, 2.52, 8.7], "La41": [11.57, 7.95, 6.14], "La42": [2.75, 5.48, 4.36], "O43": [13.55, 0.84, 9.44], "O44": [10.58, 9.45, 11.46], "O45": [8.96, 0.5, 3.42], "O47": [4.51, 3.14, 7.15], "O48": [9.77, 0.01, 6.25], "O49": [3.77, 12.18, 11.01], "O50": [4.38, 10.73, 8.36], "O51": [10.6, 9.3, 8.0], "O52": [6.73, 8.54, 2.85], "O53": [6.44, 3.13, 3.98], "O54": [9.21, 6.37, 1.56], "O55": [1.06, 9.88, 7.7], "O56": [3.74, 6.66, 13.03], "O58": [13.77, 4.08, 6.42], "O59": [6.96, 12.23, 7.27], "O60": [11.84, 1.22, 3.13], "O61": [8.59, 4.6, 9.92], "O62": [4.34, 9.2, 14.46], "O63": [3.0, 0.32, 2.11], "O64": [1.57, 7.56, 4.56], "O65": [9.08, 3.38, 13.29], "O66": [13.6, 8.97, 11.31], "O67": [10.25, 6.02, 7.17], "O68": [0.29, 1.4, 5.29], "O69": [2.19, 2.95, 12.97], "O70": [7.88, 8.9, 9.22], "O71": [4.72, 6.16, 2.87], "O72": [4.36, 6.14, 6.03], "O73": [8.11, 3.4, 6.63], "O74": [9.45, 9.58, 2.1], "O75": [1.91, 3.99, 8.39], "O76": [10.18, 6.78, 10.58], "O77": [9.88, 0.32, 9.41], "O78": [-0.2, 11.92, -1.16], "O79": [3.86, 4.69, 10.69], "O81": [8.76, 0.74, 0.05], "O83": [3.0, 3.36, 3.21], "O84": [7.53, 5.95, 4.62], "O85": [10.97, 3.02, 0.07], "O86": [6.96, 2.48, 10.14], "O87": [0.53, 6.94, 7.25], "O88": [5.29, 3.73, 0.75], "O89": [6.65, 9.71, 0.21], "O90": [0.03, 7.75, 0.53], "O91": [3.8, 9.42, 5.16], "O92": [10.68, 3.83, 3.39], "O93": [3.82, 8.97, -1.14], "O95": [10.96, 3.24, 9.8], "O96": [3.44, 7.45, 8.73], "O97": [13.05, 5.42, 11.96], "O98": [12.52, -1.61, 5.83], "O100": [1.16, 5.44, 2.48], "O101": [6.46, 9.12, 6.45], "O102": [11.14, 3.13, 6.36], "O103": [12.84, 10.38, 2.68], "O104": [10.82, 6.64, 4.26], "O105": [3.38, 0.57, 5.17], "C106": [11.86, 2.17, 7.03]}}, {"charge": "0", "unpaired_electrons": 2, "carriers": "on or beside the defect", "formation_energy_in_r2scan_ev": 3.81, "bonds_of_the_added_C": "O at 1.29, La at 2.55 Å", "atoms_with_most_spin": [{"atom": "C106", "spin": 1.23}, {"atom": "O55", "spin": 0.33, "from_the_added_atom_angstrom": 1.3, "bonds": "C at 1.29, La at 2.49, La at 2.56, La at 2.73 Å"}], "unpaired_electrons_tried_in_either_method": [0, 2], "starts": {"HSE06": 2, "r²SCAN": 51}, "largest_force_ev_per_angstrom": 0.008, "relaxed_positions_of_atoms_that_moved_over_0.15_angstrom": {"La2": [-0.93, 11.41, 6.67], "La5": [2.62, 1.88, 6.89], "La11": [8.7, 6.79, 8.87], "La12": [2.54, 7.97, 6.56], "La14": [11.23, 1.07, 11.31], "La15": [8.26, 9.73, 6.9], "La17": [12.62, 4.74, 8.78], "La18": [10.78, 10.96, 3.96], "La19": [6.99, 5.01, 1.9], "La21": [12.01, 2.54, 5.54], "La22": [7.4, 1.74, 12.24], "La23": [9.48, 2.21, 2.1], "La24": [8.46, 10.69, 10.53], "La26": [5.93, 1.39, 8.83], "La27": [4.95, 10.85, 5.94], "La28": [4.25, 4.92, 8.16], "La29": [11.41, 10.28, 0.74], "La30": [1.8, 11.36, 3.92], "La32": [6.63, 4.72, 10.81], "La33": [3.9, 11.35, 0.18], "La34": [5.36, 8.28, 8.94], "La36": [2.9, 10.61, 9.7], "La38": [2.84, 2.39, 10.42], "La39": [10.63, 4.81, 11.75], "La40": [9.36, 2.8, 8.68], "La42": [2.39, 5.03, 4.4], "O43": [15.99, 0.74, 9.63], "O44": [10.54, 9.72, 11.49], "O47": [4.76, 2.98, 6.84], "O48": [10.11, 0.59, 6.14], "O49": [2.89, 12.18, 11.51], "O50": [3.88, 9.64, 7.76], "O51": [10.49, 9.26, 8.11], "O54": [9.19, 6.26, 1.59], "O55": [0.91, 10.51, 8.21], "O57": [6.34, 0.06, 10.81], "O59": [6.96, 11.8, 7.0], "O60": [12.41, 0.8, 4.07], "O61": [8.95, 4.75, 9.86], "O63": [2.85, 0.7, 2.21], "O67": [9.25, 6.89, 6.7], "O68": [0.8, 0.82, 5.93], "O69": [2.66, 3.3, 12.44], "O72": [4.09, 6.13, 5.87], "O75": [2.26, 3.71, 8.61], "O77": [9.86, 0.47, 9.51], "O78": [-1.07, 12.56, 0.06], "O79": [4.81, 3.36, 9.88], "O80": [6.31, 6.1, 8.89], "O81": [8.4, 0.63, 0.16], "O83": [4.28, 3.91, 3.61], "O85": [10.99, 3.6, 0.96], "O86": [7.47, 2.54, 10.03], "O87": [0.35, 7.08, 7.21], "O88": [5.29, 3.86, 0.62], "O91": [3.5, 9.31, 4.78], "O95": [11.32, 3.12, 10.14], "O96": [3.26, 6.95, 8.7], "O98": [12.38, -1.86, 5.96], "O99": [9.6, 9.32, 5.1], "O101": [6.33, 8.9, 6.04], "O102": [10.82, 4.01, 7.17], "O103": [12.63, 9.95, 2.74], "O105": [3.55, 0.6, 5.15], "C106": [12.86, -0.41, 10.02]}}, {"charge": "−1", "unpaired_electrons": 1, "carriers": "on or beside the defect", "formation_energy_in_r2scan_ev": 6.13, "correction_included_in_hse06_ev": -0.01, "bonds_of_the_added_C": "O at 1.37, La at 2.42, La at 2.54, La at 2.57 Å", "atoms_with_most_spin": [{"atom": "C106", "spin": 0.61}, {"atom": "O55", "spin": 0.16, "from_the_added_atom_angstrom": 1.4, "bonds": "C at 1.37, La at 2.40, La at 2.47, La at 2.70 Å"}], "other_minima": [{"uncorrected_energy_over_this_in_hse06_ev": 0.23, "unpaired_electrons": 1}], "unpaired_electrons_tried_in_either_method": [1, 3], "starts": {"HSE06": 4, "r²SCAN": 44}, "largest_force_ev_per_angstrom": 0.027, "relaxed_positions_of_atoms_that_moved_over_0.15_angstrom": {"La2": [-0.83, 11.36, 6.74], "La5": [2.64, 1.9, 6.88], "La11": [8.7, 6.85, 8.87], "La12": [2.54, 8.05, 6.6], "La14": [11.31, 0.95, 11.21], "La17": [12.62, 4.73, 8.77], "La18": [10.76, 10.9, 4.0], "La19": [7.01, 4.97, 1.91], "La22": [7.43, 1.72, 12.22], "La23": [9.53, 2.17, 2.04], "La24": [8.46, 10.68, 10.52], "La26": [5.9, 1.4, 8.83], "La28": [4.25, 4.97, 8.17], "La29": [11.42, 10.29, 0.74], "La32": [6.64, 4.74, 10.81], "La33": [3.88, 11.34, 0.15], "La34": [5.35, 8.33, 9.08], "La36": [2.81, 10.65, 9.66], "La38": [2.81, 2.42, 10.41], "La39": [10.65, 4.79, 11.74], "La40": [9.35, 2.8, 8.7], "La42": [2.48, 5.12, 4.41], "O43": [15.96, 0.78, 9.64], "O44": [10.53, 9.72, 11.49], "O47": [4.76, 3.02, 6.86], "O48": [9.79, 0.02, 6.22], "O49": [2.9, 12.21, 11.52], "O50": [3.98, 9.64, 7.75], "O51": [10.48, 9.22, 8.12], "O52": [6.76, 8.46, 2.49], "O54": [9.21, 6.24, 1.59], "O55": [0.98, 10.4, 8.13], "O56": [4.61, 6.06, 11.7], "O57": [6.34, 0.05, 10.8], "O58": [13.8, 3.8, 6.82], "O59": [6.87, 11.88, 6.98], "O60": [12.37, 0.8, 4.08], "O61": [8.97, 4.77, 9.84], "O63": [2.83, 0.72, 2.21], "O65": [9.06, 3.35, 12.98], "O68": [0.79, 0.87, 5.9], "O69": [2.65, 3.31, 12.45], "O72": [4.13, 6.18, 5.89], "O75": [2.25, 3.74, 8.6], "O76": [10.12, 7.05, 10.73], "O77": [9.78, 0.47, 9.49], "O78": [-1.06, 12.57, 0.05], "O79": [4.79, 3.4, 9.89], "O80": [6.3, 6.15, 8.92], "O81": [8.39, 0.59, 0.21], "O83": [4.33, 3.94, 3.61], "O85": [11.02, 3.62, 0.96], "O86": [7.44, 2.57, 10.04], "O87": [0.38, 7.06, 7.24], "O88": [5.3, 3.83, 0.63], "O91": [3.52, 9.3, 4.8], "O95": [11.33, 3.08, 10.14], "O96": [3.27, 7.0, 8.73], "O101": [6.51, 9.05, 5.75], "O102": [10.87, 3.86, 7.12], "O103": [12.65, 9.97, 2.72], "C106": [12.83, -0.5, 10.01]}}, {"charge": "−2", "unpaired_electrons": 0, "carriers": "on or beside the defect", "formation_energy_in_r2scan_ev": 8.76, "correction_included_in_hse06_ev": 0.11, "bonds_of_the_added_C": "O at 1.49, La at 2.36, La at 2.46, La at 2.50 Å", "other_minima": [{"uncorrected_energy_over_this_in_hse06_ev": 0.12, "unpaired_electrons": 0}, {"uncorrected_energy_over_this_in_hse06_ev": 0.26, "unpaired_electrons": 2}], "unpaired_electrons_tried_in_either_method": [0, 2], "starts": {"HSE06": 3, "r²SCAN": 51}, "largest_force_ev_per_angstrom": 0.027, "relaxed_positions_of_atoms_that_moved_over_0.15_angstrom": {"La2": [-0.76, 11.36, 6.66], "La4": [11.82, 8.62, 9.94], "La5": [2.62, 1.91, 6.85], "La11": [8.73, 6.86, 8.93], "La12": [2.39, 8.26, 6.69], "La13": [7.93, 1.2, 5.29], "La14": [11.35, 0.7, 11.11], "La17": [12.6, 4.75, 8.78], "La18": [10.74, 10.89, 3.98], "La19": [7.04, 4.97, 1.91], "La22": [7.4, 1.74, 12.22], "La23": [9.52, 2.12, 1.99], "La24": [8.36, 10.7, 10.53], "La26": [5.88, 1.47, 8.79], "La28": [4.25, 5.02, 8.12], "La29": [11.44, 10.23, 0.75], "La31": [7.29, 10.94, 2.04], "La32": [6.62, 4.76, 10.82], "La33": [3.8, 11.36, 0.11], "La34": [5.32, 8.36, 9.11], "La36": [2.75, 10.72, 9.58], "La38": [2.78, 2.5, 10.37], "La39": [10.7, 4.72, 11.73], "La40": [9.37, 2.77, 8.73], "La42": [2.45, 5.16, 4.44], "O43": [15.95, 0.83, 9.62], "O44": [10.42, 9.8, 11.52], "O46": [5.59, 0.48, 1.42], "O47": [4.76, 3.0, 6.86], "O48": [9.78, 0.02, 6.2], "O49": [2.8, 12.25, 11.46], "O50": [4.04, 9.69, 7.75], "O51": [10.46, 9.24, 8.05], "O52": [6.72, 8.43, 2.49], "O53": [7.01, 2.89, 3.61], "O54": [9.22, 6.22, 1.6], "O55": [1.09, 10.18, 7.92], "O56": [4.6, 6.08, 11.73], "O57": [6.27, 0.09, 10.79], "O58": [13.77, 3.82, 6.81], "O59": [6.86, 11.91, 6.95], "O60": [12.32, 0.83, 4.01], "O61": [9.0, 4.77, 9.86], "O65": [9.07, 3.34, 12.98], "O69": [2.69, 3.33, 12.43], "O71": [3.87, 6.8, 2.47], "O72": [4.25, 6.06, 5.84], "O75": [2.28, 3.77, 8.52], "O76": [10.22, 7.06, 10.76], "O77": [9.74, 0.42, 9.46], "O78": [-1.09, 12.51, -0.01], "O79": [4.78, 3.45, 9.87], "O80": [6.3, 6.18, 8.94], "O81": [8.29, 0.58, 0.3], "O83": [4.26, 3.93, 3.58], "O85": [11.07, 3.57, 1.03], "O86": [7.43, 2.59, 10.03], "O87": [0.31, 7.06, 7.29], "O88": [5.3, 3.85, 0.64], "O89": [6.58, 9.67, -0.08], "O91": [3.5, 9.3, 4.82], "O95": [11.32, 2.99, 10.14], "O96": [3.26, 7.05, 8.68], "O97": [12.83, 5.63, 11.06], "O98": [12.46, -1.9, 5.89], "O101": [6.54, 9.08, 5.7], "O102": [10.85, 3.84, 7.12], "O103": [12.66, 10.0, 2.72], "O104": [10.72, 6.41, 4.32], "C106": [12.78, -0.74, 9.91]}}, {"charge": "−3", "unpaired_electrons": 1, "carriers": "on or beside the defect", "lowest_of_the_charges_tried_at_fermi_levels": "above 3.37 eV and below 3.51 eV", "formation_energy_in_r2scan_ev": 11.2, "correction_included_in_hse06_ev": 0.35, "bonds_of_the_added_C": "La at 2.32, La at 2.47, La at 2.77, La at 2.85, La at 2.88 Å", "atoms_with_most_spin": [{"atom": "C106", "spin": 0.75}], "other_minima": [{"uncorrected_energy_over_this_in_hse06_ev": 1.41, "unpaired_electrons": 1, "carriers": "some trapped elsewhere in the film"}], "unpaired_electrons_tried_in_either_method": [1], "starts": {"HSE06": 2, "r²SCAN": 47}, "largest_force_ev_per_angstrom": 0.013, "relaxed_positions_of_atoms_that_moved_over_0.15_angstrom": {"La10": [5.71, 7.85, 12.94], "La12": [2.39, 8.24, 6.67], "La14": [11.41, 1.23, 11.24], "La17": [12.61, 4.71, 8.78], "La19": [6.95, 4.96, 1.94], "La22": [7.37, 1.72, 12.25], "La23": [9.47, 2.18, 2.04], "La24": [8.54, 10.74, 10.55], "La26": [5.94, 1.49, 8.78], "La28": [4.26, 5.05, 8.16], "La29": [11.31, 10.31, 0.78], "La31": [7.29, 10.95, 2.08], "La32": [6.62, 4.76, 10.81], "La33": [3.83, 11.3, 0.04], "La34": [5.31, 8.48, 9.12], "La36": [2.45, 10.81, 9.4], "La38": [2.82, 2.41, 10.35], "La40": [9.35, 2.82, 8.7], "La42": [2.49, 5.14, 4.45], "O43": [16.13, 0.76, 9.57], "O44": [10.54, 9.72, 11.48], "O46": [5.58, 0.45, 1.46], "O47": [4.76, 3.03, 6.88], "O49": [2.89, 12.19, 11.48], "O50": [3.97, 9.75, 7.76], "O51": [10.44, 9.21, 8.12], "O52": [6.71, 8.45, 2.52], "O54": [9.17, 6.25, 1.62], "O55": [1.05, 9.73, 7.8], "O56": [4.56, 6.06, 11.74], "O57": [6.37, 0.05, 10.81], "O58": [13.79, 3.78, 6.82], "O60": [12.37, 0.8, 4.02], "O61": [8.86, 4.83, 9.76], "O63": [2.81, 0.72, 2.19], "O66": [13.54, 9.03, 11.61], "O69": [2.61, 3.3, 12.42], "O71": [3.86, 6.76, 2.47], "O72": [4.29, 6.04, 5.84], "O75": [2.31, 3.89, 8.63], "O77": [9.97, 0.47, 9.56], "O78": [-1.08, 12.59, 0.0], "O79": [4.86, 3.44, 9.84], "O81": [8.31, 0.56, 0.35], "O83": [4.31, 3.92, 3.58], "O85": [10.96, 3.62, 0.9], "O86": [7.5, 2.56, 10.08], "O88": [5.24, 3.82, 0.64], "O89": [6.6, 9.69, -0.07], "O91": [3.52, 9.36, 4.82], "O96": [3.25, 7.1, 8.72], "O101": [6.53, 9.09, 5.76], "O103": [12.6, 9.94, 2.72], "C106": [13.25, 0.75, 9.9]}}, {"charge": "−4", "unpaired_electrons": 0, "carriers": "on or beside the defect", "lowest_of_the_charges_tried_at_fermi_levels": "above 3.51 eV", "formation_energy_in_r2scan_ev": 14.01, "correction_included_in_hse06_ev": 0.71, "bonds_of_the_added_C": "La at 2.32, La at 2.41, La at 2.59, La at 2.68, La at 2.93 Å", "unpaired_electrons_tried_in_either_method": [0], "starts": {"HSE06": 1, "r²SCAN": 32}, "largest_force_ev_per_angstrom": 0.014, "relaxed_positions_of_atoms_that_moved_over_0.15_angstrom": {"La5": [2.51, 1.82, 6.99], "La8": [2.35, 6.97, 11.0], "La10": [5.72, 7.84, 12.96], "La11": [8.64, 6.95, 8.85], "La12": [2.4, 8.22, 6.66], "La13": [8.01, 1.2, 5.29], "La14": [11.5, 1.28, 11.15], "La17": [12.62, 4.68, 8.78], "La19": [6.97, 4.95, 1.95], "La20": [8.8, 7.71, 3.66], "La22": [7.36, 1.71, 12.26], "La23": [9.51, 2.14, 1.98], "La24": [8.55, 10.75, 10.57], "La26": [5.98, 1.54, 8.72], "La28": [4.26, 5.06, 8.17], "La29": [11.32, 10.32, 0.77], "La31": [7.29, 10.97, 2.06], "La32": [6.63, 4.77, 10.82], "La33": [3.82, 11.29, 0.03], "La34": [5.3, 8.5, 9.14], "La36": [2.43, 10.87, 9.31], "La38": [2.85, 2.39, 10.32], "La40": [9.35, 2.83, 8.7], "La42": [2.47, 5.11, 4.47], "O43": [16.23, 0.74, 9.56], "O44": [10.55, 9.71, 11.5], "O46": [5.54, 0.45, 1.46], "O47": [4.77, 3.03, 6.9], "O49": [2.88, 12.2, 11.46], "O50": [3.99, 9.73, 7.72], "O51": [10.43, 9.18, 8.14], "O52": [6.71, 8.41, 2.52], "O54": [9.18, 6.25, 1.65], "O55": [1.04, 9.67, 7.78], "O56": [4.56, 6.04, 11.77], "O57": [6.39, 0.04, 10.83], "O58": [13.77, 3.75, 6.82], "O59": [6.96, 11.95, 6.93], "O60": [12.35, 0.81, 3.98], "O61": [8.84, 4.85, 9.75], "O63": [2.8, 0.73, 2.18], "O66": [13.54, 9.02, 11.62], "O69": [2.65, 3.29, 12.39], "O71": [3.86, 6.76, 2.48], "O72": [4.27, 6.04, 5.84], "O75": [2.32, 3.92, 8.64], "O77": [9.95, 0.49, 9.58], "O78": [-1.06, 12.6, -0.05], "O79": [4.87, 3.45, 9.83], "O81": [8.23, 0.5, 0.45], "O83": [4.28, 3.91, 3.58], "O85": [10.98, 3.65, 0.91], "O86": [7.51, 2.58, 10.1], "O88": [5.25, 3.82, 0.66], "O91": [3.54, 9.34, 4.81], "O93": [3.57, 9.21, -1.25], "O96": [3.26, 7.11, 8.74], "O98": [12.51, -1.96, 5.87], "O101": [6.58, 9.1, 5.71], "O103": [12.61, 9.95, 2.7], "C106": [13.26, 0.74, 9.74]}}]}